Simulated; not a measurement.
{"formula": "ZrCrSi", "space_group": "P4/nmm", "property": "magnetic ground state among collinear orders", "method": {"name": "r²SCAN", "program": "dft", "known_error": "On metals of V to Ni other than oxides and halides in our tests, it told rightly whether a magnet has a net moment or is an antiferromagnet in 82 of 96, made strong magnets' net moments 14% too large on average, and gave moments to 13 of 22 that have no magnetic order. Its competing phases and elements may have used any of our builds. Put on one zero, their energies agreed within 0.13 meV per atom in nine of ten, but about one magnetic run in fifty ended in another state."}, "notes": ["The moments are spins alone, and a site's is that within a sphere whose radius is about 0.4 of its atom's shortest bond.", "Plain r²SCAN's moments in the antiferromagnetic metals that we tested were about right where the measured ones are large, but 1 to 2 μB too high where those are about 2 μB or less. Plain r²SCAN also gives moments, small or large, to many metals that have no magnetic order.", "r²SCAN's large moments on Cr made several metals' volumes over 5% too large in our tests."], "caution": "Some of these results are doubtful; see the notes after them.", "structure": {"origin_choice": 2, "cell": {"a": 3.753, "c": 7.061}, "sites": [["Zr", "2c", 0.25, 0.25, 0.354], ["Cr", "2a", 0.75, 0.25, 0], ["Si", "2c", 0.25, 0.25, 0.7516]], "relaxed_in": "r²SCAN", "starting_structure": "a calculated one from the Alexandria database"}, "values": {"magnetic_order": "antiferromagnetic", "kind_of_order_is_decided_in_this_method": true, "net_moment_μB_per_formula_unit": 0.0, "site_moments_μB": {"Cr": [2.88, -2.88]}, "list_of_orders": [{"order": "the ground state's order (spins opposed in all of the Cr–Cr pairs at 2.65 Å and all at 7.06 Å)", "energy_meV_per_magnetic_atom": -486}, {"order": "spins opposed in all of the Cr–Cr pairs at 2.65 Å and none at 7.06 Å", "energy_meV_per_magnetic_atom": -429}, {"order": "spins opposed in half of the Cr–Cr pairs at 2.65 Å and all at 7.06 Å", "energy_meV_per_magnetic_atom": -169}, {"order": "spins opposed in half of the Cr–Cr pairs at 2.65 Å and none at 7.06 Å", "energy_meV_per_magnetic_atom": -134}, {"order": "parallel spins", "energy_meV_per_magnetic_atom": 0}]}, "ground_state": {"method": "r²SCAN", "program": "dft", "energy_above_hull_meV_per_atom": 0}, "notes_on_the_results": {"notes": ["By their coarse meshes of k-points, the list's energies can be several meV off.", "The crystal's relaxation began in space group Pmmn with 6 atoms in the primitive cell, and ended within 0.03 Å of the higher symmetry of space group P4/nmm.", "Spins are opposed in all of the Cr–Cr pairs at 2.65 Å and in none at 3.75 Å.", "This is the lowest state found from 27 collinear starts. The list's distances and energies, per Cr, are from rougher runs with fewer k-points, on one structure close to the final one. With the two compared states relaxed and with the full k-points, this state lies 413 meV per Cr below parallel spins. The list leaves out further states, from −47 up."]}}